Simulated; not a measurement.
{"formula": "Ti3TaGe2C2", "space_group": "P3m1", "property": "Bader charges", "method": {"name": "r²SCAN, with Bader's analysis of the density", "program": "our DFT code", "known_error": "In our tests on over 100 crystals, our DFT code's and VASP's mean charges of an element differed by 0.01 e in the median, and by about 0.3 e at most, in perchlorates, where our DFT code's match a calculation with all the electrons."}, "notes": ["Sites are numbered by element in the order of the structure's list, and are given only where an element's atoms differ by 0.05 e or more.", "A Bader charge is not an oxidation state: in a salt it's usually smaller, and in an alloy it also counts how the atoms share the space.", "Our own script averages the atoms' charges, and gives any maximum of the density on a bond between two like atoms of a non-metal or metalloid to those atoms.", "Electrons between the atoms, as in an electride, count as an atom's unless the density has a maximum there.", "The values leave out spin–orbit coupling."], "structure": {"cell": {"a": 3.1, "c": 12.947}, "sites": [["Ti", "1a", 0, 0, 0], ["Ti", "1a", 0, 0, 0.318], ["Ti", "1b", "1/3", "2/3", 0.4956], ["Ta", "1b", "1/3", "2/3", 0.8151], ["Ge", "1a", 0, 0, 0.653], ["Ge", "1b", "1/3", "2/3", 0.1589], ["C", "1c", "2/3", "1/3", 0.4065], ["C", "1c", "2/3", "1/3", 0.9119]], "relaxed_in": "r²SCAN", "starting_structure": "a calculated one, made by putting other elements into a structure from the Materials Project or the Crystallography Open Database and relaxing it with the learned potential PET-OMat"}, "values": {"mean_charges_e": {"Ti": 1.53, "Ta": 1.43, "Ge": -0.99, "C": -2.03}, "charges_of_unlike_sites_e": {"Ge1": -0.94, "Ge2": -1.03}, "mean_basin_volumes_Å3": {"Ti": 9.3, "Ta": 13.1, "Ge": 20.8, "C": 12.6}}, "ground_state": {"method": "r²SCAN", "program": "our DFT code", "energy_above_hull_meV_per_atom": 6, "magnetic_order": "none"}, "run_times": {"this_property": ["Our DFT code, r²SCAN single point with Bader charges (8 atoms, 972 k-points): 26 s on 4 vCPUs (AMD EPYC)."]}}